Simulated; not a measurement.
{"formula": "Ti5Au2Al", "space_group": "I4/mmm", "property": "orbital make-up of the electronic states", "method": {"name": "r²SCAN, with Löwdin's projections of the states", "program": "our DFT code", "known_error": "In our tests on 61 crystals, our DFT code and VASP agreed within 0.05 eV on a centre and 1 point on a share nine times in ten, but another choice of orbitals often changes a share by 10 to 60% of itself, and typically moves a centre by 0.1 eV, or by 0.3 for an early metal's d and 0.7 for a metal's p."}, "notes": ["Our DFT code projects the states on free atoms' orbitals, made orthogonal by Löwdin's method, and our own script averages over energy, so counts and shares are approximate.", "A shell's centre is the mean energy of the middle 80% of its filled states, over all its element's atoms, and its marks are the means around their 10% and 90% points. Its count includes its share of the bonds, so a formally empty shell has one too.", "Energies are from the Fermi level, and states are counted down to −12 eV, or −17 for Ti 3d and Al 3p. A shell may have gaps between its marks, so its centre is a mean and needn't be a level. Weight in a distant band can pull a mark far out, and the centre too.", "Densities of states are of both spins, and are converged to about 5%, except beside narrow peaks and in dips. Those at the Fermi level are averaged over about 0.1 eV, so beside a steep edge they take in its tail.", "The rest of the states lies in shells that aren't named, such as most elements' outer s, or in no orbital, as between the atoms. Most metals' empty p shells aren't projected on, so their neighbours' counts and shares take in part of that weight.", "These states are calculated without spin–orbit coupling, which would split Au 5d.", "The remaining notes are on the crystal's structure and ground state.", "r²SCAN can give a metal moments that are too large, or that the real one lacks, and can choose the wrong order."], "caution": "The crystal's structure or ground state is in some doubt; see the notes after the results.", "structure": {"cell": {"a": 4.061, "c": 16.283}, "sites": [["Ti", "2a", 0, 0, 0], ["Ti", "8g", 0, 0.5, 0.1246], ["Au", "4e", 0, 0, 0.2558], ["Al", "2b", 0, 0, 0.5]], "relaxed_in": "r²SCAN", "starting_structure": "a calculated one from the Alexandria database"}, "values": {"filled_shells": {"Ti 3d": {"electrons_per_atom": 2.9, "centre_eV": -1.25, "lower_mark_eV": -4.2, "upper_mark_eV": -0.3}, "Au 5d": {"electrons_per_atom": 9.6, "centre_eV": -5.29, "lower_mark_eV": -6.5, "upper_mark_eV": -3.5}, "Al 3p": {"electrons_per_atom": 2.7, "centre_eV": -2.33, "lower_mark_eV": -4.4, "upper_mark_eV": -1.0}}, "states_at_the_fermi_level_per_eV_per_atom": 0.49, "mean_states_per_eV_per_atom_in_ranges_from_the_fermi_level": {"−1.5 to 0 eV": 1.06, "−0.3 to 0 eV": 0.75, "0 to 0.3 eV": 0.5, "0 to 1.5 eV": 0.9}, "shares_at_the_fermi_level_percent": {"Ti 3d": 80, "Au 5d": 4, "Al 3p": 2, "the rest": 13}, "states_at_the_fermi_level_per_eV_per_atom_of_its_element": {"Ti 3d": 0.63, "Au 5d": 0.081, "Al 3p": 0.092}}, "ground_state": {"method": "r²SCAN", "program": "our DFT code", "energy_above_hull_meV_per_atom": 78, "magnetic_order": "antiferromagnetic", "kind_of_order_is_decided_in_this_method": false}, "notes_on_the_results": {"notes": ["Within 1.5 eV of the Fermi level the density of states, per eV and atom and averaged over about 0.1 eV, is highest (1.65) at −0.50 eV. It stays above half of that from −0.83 to −0.18 eV. Within 1.5 eV of the Fermi level it is lowest (0.46) at +0.10 eV.", "The remaining notes are on the crystal's structure and ground state.", "The magnetic order is undecided, since the lowest states are too close to rank with confidence."]}, "run_times": {"this_property": ["Our DFT code, r²SCAN single point with density of states (16 atoms, 243 k-points, 1,024-point k-mesh for the density of states, spin-polarised): 46 s on 16 vCPUs (AMD EPYC)."]}}